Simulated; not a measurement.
{"formula": "Li5La5Si4N12", "space_group": "P-4b2", "property": "Bader charges", "method": {"name": "r²SCAN, with Bader's analysis of the density", "program": "our DFT code", "known_error": "In our tests on over 100 crystals, our DFT code's and VASP's mean charges of an element differed by 0.01 e in the median, and by about 0.3 e at most, in perchlorates, where our DFT code's match a calculation with all the electrons."}, "notes": ["Sites are numbered by element in the order of the structure's list, and are given only where an element's atoms differ by 0.05 e or more.", "A Bader charge is not an oxidation state: in a salt it's usually smaller, and in an alloy it also counts how the atoms share the space.", "Our own script averages the atoms' charges, and gives any maximum of the density on a bond between two like atoms of a non-metal or metalloid to those atoms.", "The remaining notes are on the crystal's structure and ground state.", "The gap in r²SCAN is typically 20 to 30% too narrow, by our tests."], "structure": {"cell": {"a": 11.043, "c": 5.586}, "sites": [["Li", "2c", 0, 0.5, 0], ["Li", "8i", 0.1153, 0.293, 0.1443], ["La", "2d", 0, 0.5, 0.5], ["La", "8i", 0.1178, 0.8773, 0.2672], ["Si", "8i", 0.1105, 0.7323, 0.7628], ["N", "4g", 0.2128, 0.7128, 0], ["N", "4h", 0.1722, 0.6722, 0.5], ["N", "8i", 0.0301, 0.3325, 0.8051], ["N", "8i", 0.1062, 0.8909, 0.734]], "relaxed_in": "r²SCAN", "starting_structure": "a calculated one from the Materials Project"}, "values": {"mean_charges_e": {"Li": 0.87, "La": 1.9, "Si": 3.13, "N": -2.2}, "charges_of_unlike_sites_e": {"La1": 1.85, "La2": 1.92, "N1": -2.3, "N2": -2.28, "N3": -2.21, "N4": -2.1}, "mean_basin_volumes_Å3": {"Li": 3.3, "La": 19.6, "Si": 3.3, "N": 17.7}}, "ground_state": {"method": "r²SCAN", "program": "our DFT code", "energy_above_hull_meV_per_atom": 0, "magnetic_order": "none"}, "run_times": {"this_property": ["Our DFT code, r²SCAN single point with Bader charges (52 atoms, 72 k-points): 23 s on 16 vCPUs (AMD EPYC)."]}}